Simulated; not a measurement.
{"formula": "Y2NbPd9", "space_group": "P4/mmm", "property": "relaxed structure and formation energy", "method": {"name": "r²SCAN", "program": "dft", "known_error": "On alloys and other crystals with few anions or none in our tests, it missed measured formation enthalpies by 0.05 eV per atom and volumes by 1.5% on average. Its competing phases and elements may have used any of our builds. Put on one zero, their energies agreed within 0.13 meV per atom in nine of ten, but about one magnetic run in fifty ended in another state."}, "notes": ["A learned potential took the relaxation's first steps, and DFT finished it. No distortion of lower symmetry was looked for, except any that an order of spins or orbitals brings, so the crystal may be unstable against one.", "The hull is built from a list of measured and predicted phases of these elements, in the same method. Most of those were relaxed by a learned potential and then loosely by DFT, which in a few left the potential's cell as it was.", "In our tests the cohesive energies of 22 transition metals missed by 0.4 eV per atom on average, and a compound carries its elements' errors in proportion.", "The states at the Fermi level are averaged over about 0.1 eV.", "A label such as Pd1 counts that element's sites, in the structure's order.", "The formation energy is relative to hcp Y (ferromagnetic in r²SCAN, unlike the real metal; the moments lower that metal by about 40 meV per Y atom), bcc Nb and fcc Pd (ferromagnetic in r²SCAN, unlike the real metal; the moments lower that metal by about 10 meV per Pd atom).", "Our list of phases has no other structure of this formula, so none was compared."], "values": {"formation_energy_eV_per_atom": -0.745, "energy_above_hull_meV_per_atom": 0, "cohesive_energy_eV_per_atom": 5.04, "band_gap_eV": 0.0, "states_at_fermi_level_per_eV_per_atom": 0.14, "unenhanced_sommerfeld_coefficient_mJ_per_K2_per_mol_of_atoms": 0.32, "density_g_per_cm3": 10.31, "volume_Å3_per_atom": 16.48, "magnetic_order": "none", "dimensions_of_bonding": 3, "is_polar": false, "nearest_neighbours_Å": {"Nb–Pd": 2.74, "Pd–Pd": 2.74, "Y–Pd": 2.86}, "neighbours": {"Y": "12 Pd (8 at 2.86 and 4 at 2.98 Å) [cuboctahedron]", "Nb": "12 Pd (8 at 2.74 and 4 at 2.85 Å) [cuboctahedron]", "Pd1": "8 Pd at 2.74 Å and 4 Nb at 2.85 Å [cuboctahedron]", "Pd2": "8 Pd (4 at 2.85 and 4 at 2.92 Å) and 4 Y at 2.86 Å [cuboctahedron]", "Pd3": "4 Y at 2.86 Å and 8 Pd (4 at 2.91 and 4 at 2.92 Å) [cuboctahedron]", "Pd4": "2 Nb at 2.74 Å, 8 Pd (2 at 2.74, 4 at 2.85 and 2 at 2.91 Å) and 2 Y at 2.98 Å [cuboctahedron]"}, "lowest_mixture_of_other_formulas": [{"formula": "YPd3", "space_group": "Pm-3m", "share_of_atoms": 0.667, "formation_energy_eV_per_atom": -0.883, "structure_is_from": "the Materials Project"}, {"formula": "NbPd3", "space_group": "Pmmn", "share_of_atoms": 0.333, "formation_energy_eV_per_atom": -0.442, "structure_is_from": "the Materials Project"}], "energy_above_that_mixture_meV_per_atom": -10}, "structure": {"cell": {"a": 4.036, "c": 12.142}, "sites": [["Y", "2g", 0, 0, 0.3332], ["Nb", "1a", 0, 0, 0], ["Pd", "1c", 0.5, 0.5, 0], ["Pd", "2e", 0, 0.5, 0.5], ["Pd", "2h", 0.5, 0.5, 0.3263], ["Pd", "4i", 0, 0.5, 0.1532]], "relaxed_in": "r²SCAN", "before_relaxation": {"source": "a calculated one from the Alexandria database", "space_group": "P4/mmm", "cell": {"a": 4.073, "c": 12.258}, "sites": [["Y", "2g", 0, 0, 0.3332], ["Nb", "1a", 0, 0, 0], ["Pd", "1c", 0.5, 0.5, 0], ["Pd", "2e", 0, 0.5, 0.5], ["Pd", "2h", 0.5, 0.5, 0.3264], ["Pd", "4i", 0, 0.5, 0.1535]]}}, "notes_on_the_results": {"notes": ["The relaxed crystal is itself among the listed phases, one from Alexandria.", "No lower state came from starting with parallel or opposed spins."]}, "run_times": {"relaxation_and_ground_state": ["The learned potential PET-MAD, first guess at the structure, which DFT may not use (12 atoms): 11 s on 4 vCPUs (AMD EPYC).", "r²SCAN single point, 6 runs (12 atoms): from 9 s (144 k-points, light settings) to 20 s (432 k-points) on 4 vCPUs (AMD EPYC), summing to 95 s.", "r²SCAN single point, 3 runs (24 atoms, 72 k-points, spin-polarised, light settings): 10 to 17 s each on 16 vCPUs (AMD EPYC), summing to 39 s.", "r²SCAN relaxation (12 atoms, 243 k-points, 5 steps): 10 s on 16 vCPUs (AMD EPYC).", "r²SCAN single point with band energies (12 atoms, 256 k-points, bands at 115 k-points): 12 s on 16 vCPUs (AMD EPYC).", "Together these used 23 vCPU-minutes."]}}